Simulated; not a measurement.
{"formula": "Rb3Tl3CdF8", "space_group": "R-3m", "property": "band gap", "method": {"name": "HSE06, without phonons or spin–orbit coupling, but for the values that name the coupling", "program": "dft", "known_error": "In our tests on ten halides of Tl or Pb, HSE06 without spin–orbit coupling missed the measured gap by 0.3 eV on average, either way."}, "notes": ["The change that spin–orbit coupling makes to the gap is from HSE06 made self-consistent with it.", "In our tests on five halides of Tl or Pb, HSE06's gap with the coupling was 0.4 to 1.0 eV narrower than the measured one.", "Coordinates of k are in the reciprocal axes of the conventional cell."], "structure": {"cell": {"a": 7.83, "c": 19.013}, "sites": [["Rb", "9d", 0.5, 0, 0.5], ["Tl", "9e", 0.5, 0, 0], ["Cd", "3b", 0, 0, 0.5], ["F", "6c", 0, 0, 0.2501], ["F", "18h", 0.136, 0.864, 0.5686]], "relaxed_in": "r²SCAN", "starting_structure": "a calculated one from the Alexandria database"}, "values": {"band_gap_eV": 4.96, "gap_type": "direct", "valence_top_at": "zone-boundary point k = (0, 0, 1.5)", "conduction_bottom_at": "zone-boundary point k = (0, 0, 1.5)", "least_direct_gap_eV": 4.96, "band_gap_with_spin_orbit_eV": 4.78, "least_direct_gap_with_spin_orbit_eV": 4.78}, "ground_state": {"method": "r²SCAN", "program": "dft", "energy_above_hull_meV_per_atom": 44, "band_gap_eV": 4.21, "band_gap_with_spin_orbit_eV": 4.02, "magnetic_order": "none"}, "run_times": {"this_property": ["HSE06 single point with band energies, 2 runs (15 atoms, 16 k-points): 15 s (bands at 1 k-point) and 32 s (bands at 3 k-points) on 16 vCPUs (Intel Xeon).", "HSE06+SOC single point with band energies (15 atoms, 16 k-points, bands at 1 k-point): 39 s on 32 vCPUs (Intel Xeon).", "Together these used 33 vCPU-minutes."]}}